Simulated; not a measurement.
{"formula": "Cr3TeO8", "space_group": "P6_3mc", "property": "effective masses", "method": {"name": "r²SCAN+U without spin–orbit coupling or phonons, as the bare bands' conductivity masses, averaged over each edge's carriers at 300 K", "program": "The DFT code and BoltzTraP2 26.3.1"}, "notes": ["A carrier's mass is the harmonic mean over directions.", "The distance to the next band is the least at one k-point, among the states within 0.1 eV of the edge.", "A density-of-states mass is that of one band with both spins which would hold as many carriers.", "The moments are held in their order, which a real crystal may have lost at 300 K. Another order, even of nearly the same energy, can halve or double a heavy mass.", "These masses can depend strongly on the U, and with the same U two codes differed by a quarter in one of our tests. Real carriers in such a crystal may hop as small polarons, which are left out.", "Coordinates of k are in the reciprocal axes of the conventional cell.", "The remaining notes are on the crystal's structure and ground state.", "In our tests on oxides, the gap in r²SCAN with a U missed measured ones by 0.5 eV on average, and was about as often too wide as too narrow.", "r²SCAN+U can choose the wrong magnetic order, or give one to a crystal that really has none."], "caution": "Some of these results are doubtful; see the notes after them.", "values": {"electron_mass_mₑ": 6.2, "electron_masses_by_direction_mₑ": {"in the ab plane": 4.8, "along c": 14}, "electron_density_of_states_mass_mₑ": 3.7, "effective_density_of_conduction_states_at_300_K_per_cm3": 1.8e+20, "conduction_bottom_at": "Γ", "distance_to_the_next_conduction_band_of_its_spin_eV": 0.0, "distance_to_the_conduction_bottom_of_the_other_spin_eV": 1.96, "hole_mass_mₑ": 3.7, "hole_masses_by_direction_mₑ": {"in the ab plane": 2.7, "along c": 16}, "hole_density_of_states_mass_mₑ": 8.5, "effective_density_of_valence_states_at_300_K_per_cm3": 6.2e+20, "valence_top_at": "near k = (0.39, 0.2, 0)", "distance_to_the_next_valence_band_of_its_spin_eV": 0.0, "distance_to_the_valence_top_of_the_other_spin_eV": 1.47}, "structure": {"cell": {"a": 5.877, "c": 9.05}, "sites": [["Cr", "6c", 0.1706, 0.8294, 0], ["Te", "2b", "1/3", "2/3", 0.2774], ["O", "2a", 0, 0, 0.0806], ["O", "2b", "1/3", "2/3", 0.8953], ["O", "6c", 0.172, 0.828, 0.3845], ["O", "6c", 0.4783, 0.5217, 0.1311]], "relaxed_in": "r²SCAN+U (U = 1 eV on Cr)", "starting_structure": "a calculated one from the Alexandria database"}, "ground_state": {"method": "r²SCAN+U", "program": "dft", "energy_above_hull_meV_per_atom": 111, "magnetic_order": "ferromagnetic", "kind_of_order_is_decided_in_this_method": false}, "notes_on_the_results": {"notes": ["The gap of these bands, 0.52 eV, is well under HSE06's, 1.39, but HSE06 can overstate the gaps of such compounds, so either may be the nearer.", "The real crystal may be a metal, without these band edges.", "The remaining notes are on the crystal's structure and ground state.", "The magnetic order is undecided, since the lowest states are too close to rank with confidence."], "on_the_method": {"known_error": "We have no test on magnets or on bands as narrow as its electrons' and holes', whose masses depend strongly on the functional and the U, and whose real carriers often hop as small polarons."}}, "run_times": {"this_property": ["r²SCAN+U single point with band energies, 6 runs (24 atoms, 196 k-points, spin-polarised): from 26 s (bands at 1 k-point) to 2.4 min (bands at 320 k-points) on 16 vCPUs, summing to 8.0 min.", "BoltzTraP2, band interpolation and Boltzmann transport (24 atoms, 10 bands, 144 irreducible k-points): 7 s on 4 vCPUs (AMD EPYC).", "Together these used 2.1 vCPU-hours."]}}